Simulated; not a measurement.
{"formula": "Ag2HgSnTe2S2", "space_group": "C2", "property": "lattice thermal conductivity", "of": {"temperature_K": 600}, "method": {"name": "the phonons' Boltzmann equation with three-phonon, four-phonon and isotope scattering, and wave-like tunnelling between branches, on forces from r²SCAN+rVV10", "program": "The DFT code, phono3py 4.13 and FourPhonon 1.3, with our own scripts for the force constants", "known_error": "In our tests near 300 K, some in PBEsol, crystals that were too anharmonic for this method or had imaginary modes came out at 0.3 to 4 times the measured value."}, "notes": ["Te and S are ordered here on sites with like surroundings, over which a real sample may mix them at random. The conductivity is the ordered model's. Scattering by disorder is left out, so the disordered alloy's may be several times lower, above all where it mixes unlike masses.", "Wavevectors q are in the reciprocal axes of the conventional cell.", "The values leave out spin–orbit coupling.", "The remaining notes are on the crystal's structure and ground state.", "The ground state's two gaps alone don't show whether spin–orbit coupling has inverted the bands.", "r²SCAN+rVV10 puts Cu's and Ag's filled d levels too high, so such a compound's gap is typically 0.6 to 1.1 eV too narrow, and can close."], "caution": "Some of these results are doubtful; see the notes after them.", "values": {"conductivity_W_per_m_K": null}, "structure": {"cell": {"a": 13.695, "b": 6.025, "c": 6.037, "beta": 115.1}, "sites": [["Ag", "4c", 0.247, 0, 0.3164], ["Hg", "2a", 0, 0.5451, 0], ["Sn", "2b", 0, 0.0584, 0.5], ["Te", "4c", 0.1405, 0.7852, 0.8666], ["S", "4c", 0.1143, 0.2687, 0.3588]], "relaxed_in": "r²SCAN+rVV10", "starting_structure": "a calculated one from the Open Quantum Materials Database"}, "ground_state": {"method": "r²SCAN+rVV10", "program": "dft", "energy_above_hull_meV_per_atom": 59, "magnetic_order": "none"}, "notes_on_the_results": {"notes": ["The conductivity isn't settled, since in displacements as large as thermal motion's at 600 K the cubic forces are 36.5% of the harmonic ones, and we trust force constants of the lattice at rest only up to 30%. The fitted force constants give no imaginary phonon.", "Its phonons' widths are on average 31.5% of their frequencies, counting none as over 100%, where we trust this perturbation theory only up to 8%. Without four-phonon scattering, whose calculated rates are unsure once they are so high, the mean width would be 11.2%. The solution itself came to 0.25 W/(m K), as a mean over directions. That and the figures below may be far off, and count as no values. In our tests, crystals that were too anharmonic mostly came out at 0.4 to 0.9 times their measured conductivities, but CuI at 4 times. The force constants were fitted to the forces in 178 randomly displaced supercells, without the long-range forces of Born charges, for which the crystal's gap in r²SCAN+rVV10 is too narrow.", "By direction, the solution came to 0.27 W/(m K) along a, 0.24 along b and 0.25 along c.", "The heat capacity is 1.45 MJ/(m³ K). In displacements as large as classical thermal motion's, the cubic forces are 37% of the harmonic ones. The strongest bonds set that figure, which says little of a loosely held atom. Over all the modes, most of which carry little heat, the phonons' widths are on average 31.5% of their frequencies, and would be 11.2% without four-phonon scattering. Four-phonon collisions make 54% of the scattering of those that carry the heat.", "Half of the heat is carried by phonons below 17 cm⁻¹, and nine tenths below 74, in a spectrum that reaches 330 and whose widest gap runs from 251 to 307. Half is carried by free paths of over 1.1 nm, in modes that hold 0.56% of the heat capacity. Half is carried by phonons that are faster than 1.4 km/s, and half by those that live longer than 1.2 ps. These medians follow whichever modes still carry the heat, so more scattering can raise them.", "By frequency, in steps of 10 cm⁻¹ from zero, the shares of the heat are 30, 24, 10, 5, 6, 5, 7, 7, 1 and 2%, with 4% above 100. By branch, counted from the lowest at each wavevector, the first 6 carry 29, 23, 7, 4, 3 and 3%, and the other 18 together 31%.", "These are the 8 modes with the largest shares of the heat on this mesh of 1,210 wavevectors, each with its number of equivalent wavevectors, its frequency, speed and lifetime, and their joint share: branch 1 at q = (0, 0, 1/11), ×2, 7 cm⁻¹, 1.6 km/s, 24 ps, 5.8%; branch 1 at q = (1/5, 0, 0), ×2, 9 cm⁻¹, 1.6 km/s, 20 ps, 4.8%; branch 1 at q = (1/5, 0, −1/11), ×2, 6 cm⁻¹, 1.4 km/s, 21 ps, 4.0%; branch 2 at q = (1/5, 0, 0), ×2, 9 cm⁻¹, 1.5 km/s, 14 ps, 3.2%; branch 2 at q = (0, 1/11, 0), ×2, 9 cm⁻¹, 1.6 km/s, 9.8 ps, 2.5%; branch 1 at q = (0, 1/11, 0), ×2, 8 cm⁻¹, 1.5 km/s, 11 ps, 2.4%; branch 2 at q = (1/5, 1/11, −1/11), ×4, 10 cm⁻¹, 1.5 km/s, 5.4 ps, 2.1%; branch 2 at q = (0, 1/11, 1/11), ×4, 11 cm⁻¹, 1.6 km/s, 4.9 ps, 2.1%. The modes nearest Γ also stand for the longer waves that the mesh misses, so their shares, and those of the lowest frequencies, depend on the mesh. The four-phonon rates are sampled at random, so the lifetime and share of a mode that is scattered mostly that way can be far off.", "It would be 45% higher without four-phonon scattering, the same with one isotope of each element, and the same by relaxation times. Tunnelling between modes gives 77% of it, or 0.19 W/(m K), which is left out of the shares of the heat above. Our own correction for the longest sound waves, which phono3py's mesh samples poorly, gives 4% of the conductivity. In grains of 100 nm, whose walls scatter every phonon, it is 0.25 W/(m K), or 100% as much. Of the heat in those grains, tunnelling aside, half is carried below 21 cm⁻¹ and nine tenths below 75, and the lowest three branches carry 56%. With the bulk crystal's tunnelling, the conductivity within such a grain is 0.27 W/(m K) along a, 0.24 along b and 0.24 along c. Tunnelling isn't calculated again for the mean values without four-phonon scattering, with one isotope of each element and in grains, but is held at 0.19 W/(m K).", "By the fitted force constants, the lowest optical mode at Γ is 20 cm⁻¹, with 43% of its kinetic energy on Hg, 34% on Ag and 19% on Te; and the lowest mode of the waves that double the cell, at the zone-boundary point q = (1, 0, 0), is 16 cm⁻¹, with 58% of its kinetic energy on Ag, 23% on Te and 16% on Hg. Under 40 cm⁻¹ the fit can be off by tens of cm⁻¹, and can hide a weak instability.", "At 600 K its phonons are strongly damped. Heat then also shifts their frequencies, which is left out, and can change the value by a third or more.", "A separate calculation of its harmonic spectrum, by frozen waves, found no imaginary mode at its own wavevectors."]}, "run_times": {"this_property": ["Drawing of randomly displaced supercells: 1 s on 4 vCPUs (AMD EPYC).", "r²SCAN+rVV10 single point, 182 runs: from 12 s (32 atoms, 18 k-points) to 80 s (40 atoms, 60 k-points) on 16 vCPUs, summing to 92 min.", "phono3py and FourPhonon, phonon Boltzmann transport with three-phonon scattering and randomly sampled four-phonon processes, after a fit of force constants to given forces (8 atoms, 1,210 three-phonon q-points): 5.2 min on 16 vCPUs (Intel Xeon).", "Together these used 26 vCPU-hours."]}}